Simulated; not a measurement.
{"formula": "SrSnF6", "space_group": "Fm-3m", "property": "point defect", "of": {"defect": "F vacancy"}, "method": {"name": "r²SCAN supercell at one k-point, searched from several starting structures in PBEsol, corrected for its size, and set against HSE06's band edges", "program": "VASP 6.6.1, with our DFT code for the band edges and the permittivity, and pydefect 0.10.1 for the correction", "known_error": "Seven anion vacancies' levels were 0.6 eV from measured ones on average; formation energies were 0.5 eV off for Schottky and Frenkel pairs, nearly all in halides, and a like calculation of neutral oxygen vacancies was 0.8 eV off."}, "notes": ["Charges from +1 to −1 were calculated, in a supercell of 48 atoms whose images lie 10.7 Å apart. There, at one mean-value k-point, away from Γ, VASP relaxed seven defect structures with PBEsol, and then, with r²SCAN, the best at each charge that the defect held. A relaxation stops, often at its first step in the second functional, once it is predicted to gain under 4 meV more in the first or 8 meV in the second, and that gain is counted. One that runs out of steps may have up to 50 meV left. The size correction (after Kumagai and Oba) uses a static permittivity of 4.3.", "The remaining notes are on the crystal's structure and ground state.", "The gap of a halide in r²SCAN is typically 25 to 35% too narrow, by our tests."], "caution": "Some of these results are doubtful; see the notes after them.", "structure": {"cell": {"a": 8.756}, "sites": [["Sr", "4a", 0, 0, 0], ["Sn", "4b", 0.5, 0.5, 0.5], ["F", "24e", 0.275, 0, 0]], "relaxed_in": "r²SCAN", "starting_structure": "a calculated one, made by putting other elements into a structure from the Materials Project or the Crystallography Open Database and relaxing it with the learned potential PET-OMat"}, "values": {"host_band_gap_eV": 8.1, "stable_charges": [1, 0, -1], "transition_levels": [{"charges": "+1/0", "above_valence_band_eV": 5.16, "below_conduction_band_eV": 2.93}, {"charges": "0/-1", "above_valence_band_eV": 6.32, "below_conduction_band_eV": 1.77}], "formation_energy_with_fermi_level_at_valence_band_top_eV": {"+1": -3.27, "0": 1.9, "-1": 8.22}, "formation_energy_with_fermi_level_in_mid_gap_eV": 0.78, "growth_for_these_energies": {"favours_the_defect": "most", "chemical_potentials_from_elements_at_0_K_eV": {"F": -3.26}, "in_equilibrium_with": ["solid Sr₂SnF₈ from Alexandria", "solid SrSn₂F₆ (structure by analogy)"]}, "opposite_growth": {"chemical_potentials_from_elements_at_0_K_eV": {"F": -1.09}, "in_equilibrium_with": ["F₂ gas at 1000 K and 1 bar"], "adds_to_formation_energy_eV": 2.17}, "unpaired_electrons": {"+1": 0, "0": 1, "-1": 0}, "capture_of_a_carrier": {"charge_before": 0, "captures": "hole", "zero_phonon_line_eV": 5.16, "relaxation_energy_eV": 2.28, "mean_phonon_energy_meV": 45, "huang_rhys_factor": 50.9, "classical_barrier_to_nonradiative_capture_eV": 0.91, "emission_peak_if_radiative_eV": 2.88, "emission_width_at_300_K_eV": 0.9}}, "ground_state": {"method": "r²SCAN", "program": "our DFT code", "energy_above_hull_meV_per_atom": 16, "magnetic_order": "none"}, "notes_on_the_results": {"notes": ["Aligned by the mean electrostatic potential, HSE06's valence-band top lies 1.13 eV below r²SCAN's, and its conduction-band bottom 0.24 eV above r²SCAN's, whose gap is 6.72 eV with the supercell's settings. These values leave out spin–orbit coupling, which hardly changes the ground state's gap. Unless it is said below, a deep level stays put while those edges move, so its depth changes by that edge's shift.", "At a charge of +1, its nearest Sn (at first 1.97 Å away) moves about 0.15 Å outwards. At a charge of 0, with one unpaired electron and 55% of the atoms' spin on one Sn, its nearest Sn (at first 1.97 Å away) moves about 0.15 Å inwards. At a charge of −1, its nearest Sn (at first 1.97 Å away) moves about 0.45 Å inwards.", "At a charge of 0 the defect can capture a hole from the valence-band top, which frees 5.16 eV. The atoms then move, by 5.3 amu^½ Å in mass-weighted distance, and give 2.28 eV to phonons, so the emission peaks at 2.88 eV. Of that relaxation, 0.57 eV is the correction for the cell's size, mostly for the ions' polarisation beyond it. The motion and its forces are only those within the cell. By the forces that set off that motion, the phonons' mean energy is 45 meV, and so the Huang–Rhys factor is 51. That makes the band 0.75 eV wide at half its height in the cold, and 0.90 eV at 300 K. The two states' parabolas cross 0.91 eV up, which is the classical barrier to capture without light. Any error in HSE06's gap passes into these energies. Stiff modes rule the phonons' mean energy, so the Huang–Rhys factor is a lower bound. The hole is taken from its band's edge, though by this method it first traps itself in this crystal, by 1.79 eV, which would lower the zero-phonon line by as much. In our tests in GaN, this method's emission peaks were 0.15 to 0.9 eV too low.", "F₂ is taken as no richer than at 1000 K and 1 bar, and all else is at 0 K. With the Fermi level less than 3.27 eV above the valence-band top its energy is below zero, so it would form until it had pushed the Fermi level back.", "HSE06 often makes so wide a gap too narrow, by a few tenths of an eV or, in the widest, by over 2 eV, so levels may lie further from one edge or both than is given, and one just inside the true gap may be missed. The edges' error also passes into the formation energies of charged states, and of those with a shallow or localised carrier.", "The remaining notes are on the crystal's structure and ground state.", "The crystal lies 16 meV per atom above another structure of this formula, one from our own calculations in space group P4_2/m."]}, "run_times": {"this_property": ["Our DFT code, HSE06 single point (8 atoms, 3×3×3 k-mesh): 7 s on 16 vCPUs (AMD EPYC).", "Our DFT code, r²SCAN single point with band energies (8 atoms, 5×5×5 k-mesh, bands at 4 k-points): 7 s on 4 vCPUs (AMD EPYC).", "Our DFT code, r²SCAN DFPT Γ-point phonons, permittivity and Born charges with their ground state (8 atoms, 4×4×4 k-mesh, further k-points of its own for the field's response): 36 s on 4 vCPUs (AMD EPYC).", "pydefect, finite-size charge corrections, 8 runs: 2 s each on 4 vCPUs (AMD EPYC), summing to 16 s.", "Its runs, timed or not, include those on the perfect crystal, and any on an element, but not those behind its hull of competing phases."]}}